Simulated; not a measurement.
{"formula": "K2Cu3As4O12", "space_group": "C2/m", "property": "magnetic ordering temperature, exchange couplings and magnons", "method": {"name": "r²SCAN+U (U = 3 eV on Cu) fit to collinear orders' energies, with a classical Monte Carlo", "program": "The DFT code and UppASD 6.0.2", "known_error": "Our tests had too few crystals with such spins to give its error."}, "notes": ["These values belong to the calculated collinear order, which may well not be the real one, and another order would have others.", "The couplings are from the energies of collinear orders, with the relaxed crystal held. 21 runs were made, in cells of up to 42 atoms. The k-meshes have 16 to 50 points.", "Without a U, this fit gave KCuF₃ five times its measured temperature, so with spins on Cu its temperatures may be far too high.", "The Curie–Weiss temperature is much rougher than an ordering temperature, and can have the wrong sign where couplings compete.", "A coupling's neighbours are the number of such pairs that an atom of its first site has, on average.", "With the same couplings, quantum spins S would have mean-field and Curie–Weiss temperatures (S + 1)/S times as large as these classical ones.", "With a U the couplings and magnons may still be too strong. Classical spins order too low, which can hide that in the temperature.", "An element's sites are numbered as they come in the structure.", "The remaining notes are on the crystal's structure and ground state.", "In our tests on ten oxides and oxychlorides of divalent Cu, the gap in r²SCAN with a U missed measured ones by 0.4 eV on average, and was from 1.0 too narrow to 0.4 too wide.", "r²SCAN+U can choose the wrong magnetic order, or give one to a crystal that really has none."], "caution": "Some of these results are doubtful; see the notes after them.", "values": {"neel_temperature_K": null, "mean_field_temperature_K": null, "curie_weiss_temperature_K": -41, "model_keeps_the_order": null, "magnon_bandwidth_meV": null, "mean_spins_with_what_they_induce_μB": {"Cu1": 1.0, "Cu2": 1.0}, "chief_couplings": [{"pair": "Cu1–Cu2", "distance_Å": 2.94, "neighbours": 2, "spins": "opposed", "J_meV": -2.72}, {"pair": "Cu1–Cu2", "distance_Å": 6.14, "neighbours": 4, "spins": "parallel", "J_meV": -0.15}, {"pair": "Cu1–Cu1", "distance_Å": 5.39, "neighbours": 2, "spins": "opposed", "J_meV": -5.1}, {"pair": "Cu2–Cu2", "distance_Å": 5.39, "neighbours": 2, "spins": "opposed", "J_meV": -2.14}, {"pair": "Cu2–Cu2", "distance_Å": 5.84, "neighbours": 4, "spins": "half opposed", "J_meV": 0.2}, {"pair": "Cu2–Cu2", "distance_Å": 5.87, "neighbours": 1, "spins": "parallel", "J_meV": -1.62}, {"pair": "Cu2–Cu2", "distance_Å": 6.18, "neighbours": 2, "spins": "half opposed", "J_meV": 0.23}]}, "structure": {"cell": {"a": 10.358, "b": 5.39, "c": 11.274, "beta": 110.84}, "sites": [["K", "4i", 0.3609, 0, 0.5759], ["Cu", "2a", 0, 0, 0], ["Cu", "4i", 0.2349, 0, 0.2415], ["As", "4i", 0.0803, 0, 0.692], ["As", "4i", 0.3268, 0, 0.9561], ["O", "4i", 0.0909, 0, 0.3573], ["O", "4i", 0.1423, 0, 0.8589], ["O", "8j", 0.1218, 0.2457, 0.1164], ["O", "8j", 0.1441, 0.2548, 0.6457]], "relaxed_in": "r²SCAN+U (U = 3 eV on Cu)", "starting_structure": "a measured one from the Crystallography Open Database"}, "ground_state": {"method": "r²SCAN+U", "program": "dft", "energy_above_hull_meV_per_atom": 0, "magnetic_order": "antiferromagnetic"}, "notes_on_the_results": {"notes": ["They are fitted to E = −Σ J e·e over pairs of unit vectors, so a positive J favours parallel spins. There are 11 couplings, out to 6.4 Å, which take in those of longer bonds. Of the couplings, 4 are too small to tell from none, and taken as none. The fit misses the energies by 0.08 meV per spin, where those energies span 10 meV per spin. With only 8 of the couplings it misses by 0.17, so the others may be standing in for something else, and the results are rough.", "All of one atom's couplings add up to: Cu1 +15.0, Cu2 +5.08 meV. In such a sum each counts as positive where it favours this order. In the model, parallel spins lie 9.5 meV per spin above this order, with the structure held.", "Cooled in UppASD, the model ends in a spiral or canted state, 0.07 meV per spin below this order. That gain is 1.6% of the cooled state's energy. In that state the Cu1–Cu2 pairs at 2.94 Å that are opposed in this order have a mean cosine of −0.76, and the Cu2–Cu2 pairs at 5.87 Å that are parallel in this order have a mean cosine of +0.14. The gain is under twice what the fit misses its own energies by, so it doesn't show which state is really lower.", "In a classical Monte Carlo (UppASD) the cooled state orders at 2.4 K, against 45 K in mean field. Since that state isn't the collinear order that was calculated, neither of its temperatures is given as a value. Its couplings of over a twentieth of the strongest join the spins only into chains. The Monte Carlo's figure then rests on what little holds the order together, and on the shape of the sample that was simulated, so it isn't given as a value. Whether and where the real crystal orders would also depend on quantum fluctuations and on the anisotropy, which is left out."]}, "run_times": {"this_property": ["r²SCAN+U single point, 21 runs (spin-polarised): from 12 s (21 atoms, 50 k-points) to 36 s (42 atoms, 20 k-points) on 16 vCPUs, summing to 8.2 min.", "UppASD, classical Heisenberg Monte Carlo temperature scan with the model's ground state (6 spins and 32 couplings per cell, supercells of some thousands of spins): 77 s on 16 vCPUs (Intel Xeon).", "Together these used 2.5 vCPU-hours."]}}